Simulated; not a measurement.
{"formula": "Ba3Cr2TaO9", "space_group": "Ama2", "property": "relaxed structure and formation energy", "method": {"name": "r²SCAN+U (U = 1 eV on Cr)", "program": "dft", "known_error": "On oxides and halides with a U in our tests, it missed measured formation enthalpies by 0.03 eV per atom and volumes by 1% on average. Its competing phases and elements may have used any of our builds. Put on one zero, their energies agreed within 0.13 meV per atom in nine of ten, but about one magnetic run in fifty ended in another state."}, "notes": ["A learned potential took the relaxation's first steps, and DFT finished it. No distortion of lower symmetry was looked for, except any that an order of spins or orbitals brings, so the crystal may be unstable against one.", "The values with spin–orbit coupling rest on a further run, with no atom moved and the spins started along c. All the others leave it out.", "The hull is built from a list of measured and predicted phases of these elements, in the same method. Most of those were relaxed by a learned potential and then loosely by DFT, which in a few left the potential's cell as it was.", "The energies of the metals with a U, and of O₂, F₂ and Cl₂, each have a shift that is fitted to measured formation enthalpies.", "A label such as Ba1 counts that element's sites, in the structure's order.", "The crystal's structure is within 0.1 Å of space group P6_3/mmc.", "The formation energy is relative to bcc Ba, Cr's fitted energy, bcc Ta and O₂'s fitted energy.", "Our list of phases has no other structure of this formula, so none was compared.", "r²SCAN+U can choose the wrong magnetic order, or give one to a crystal that really has none.", "With a U, an order of the d orbitals can distort a crystal far more than it really does."], "caution": "Some of these results are doubtful; see the notes after them.", "values": {"formation_energy_eV_per_atom": -2.991, "energy_above_hull_meV_per_atom": 13, "band_gap_eV": 0.21, "gap_is_direct": true, "least_direct_gap_eV": 0.21, "density_g_per_cm3": 7.02, "volume_Å3_per_atom": 13.26, "magnetic_order": "antiferromagnetic", "kind_of_order_is_decided_in_this_method": true, "net_moment_μB_per_formula_unit": 0.0, "formation_energy_with_spin_orbit_eV_per_atom": -2.99, "band_gap_with_spin_orbit_eV": 0.21, "dimensions_of_bonding": 3, "is_polar": false, "nearest_neighbours_Å": {"Cr–O": 1.92, "Ta–O": 1.98, "Ba–O": 2.82}, "neighbours": {"Ba1 and Ba2": "12 O at 2.82 to 3.01 Å", "Cr": "6 O at 1.92 to 2.00 Å [CrO₆ octahedron, angles 80 to 94°]", "Ta": "6 O (2 at 1.98, 2 at 1.99 and 2 at 2.01 Å) [TaO₆ octahedron]", "O1, O2 and O3": "2 Cr at 1.92 to 1.95 Å (83 to 84° apart) and 4 Ba at 2.82 to 2.88 Å", "O4, O5 and O6": "1 Ta at 1.98 to 2.01 Å, 1 Cr at 1.96 to 2.00 Å (Ta–O–Cr 178 to 179°) and 4 Ba at 2.86 to 3.01 Å"}, "shortest_distances_of_other_pairs_Å": {"Cr–Cr": 2.57, "Ba–Cr": 3.4, "Ba–Ta": 3.51, "Ba–Ba": 3.92, "Cr–Ta": 3.97}, "lowest_mixture_of_other_formulas": [{"formula": "Ba2CrTaO6", "space_group": "P6_3/mmc", "share_of_atoms": 0.667, "formation_energy_eV_per_atom": -3.176, "structure_is_from": "the Materials Project"}, {"formula": "Ba3Cr2O8", "space_group": "C2", "share_of_atoms": 0.217, "formation_energy_eV_per_atom": -2.686, "structure_is_from": "the Materials Project"}, {"formula": "BaCr2O4", "space_group": "Pmmn", "share_of_atoms": 0.117, "formation_energy_eV_per_atom": -2.611, "structure_is_from": "the Materials Project"}], "energy_above_that_mixture_meV_per_atom": 13}, "structure": {"cell": {"a": 14.053, "b": 9.918, "c": 5.709}, "sites": [["Ba", "4b", 0.25, 0.0013, 0], ["Ba", "8c", 0.0973, 0.1668, 0.4973], ["Cr", "8c", 0.1584, 0.3341, 0.9995], ["Ta", "4a", 0, 0, 0.9986], ["O", "4b", 0.25, 0.2592, 0.2201], ["O", "4b", 0.25, 0.2621, 0.7822], ["O", "4b", 0.25, 0.4814, 0.997], ["O", "8c", 0.0808, 0.1648, 0.9961], ["O", "8c", 0.0807, 0.4169, 0.2464], ["O", "8c", 0.0808, 0.4177, 0.7435]], "relaxed_in": "r²SCAN+U (U = 1 eV on Cr)", "before_relaxation": {"source": "a guess, made by putting other elements into another crystal's structure, and relaxing or resizing it with learned potentials", "space_group": "P6_3/mmc", "cell": {"a": 5.71, "c": 14.021}, "sites": [["Ba", "2b", 0, 0, 0.25], ["Ba", "4f", "1/3", "2/3", 0.0976], ["Cr", "4f", "1/3", "2/3", 0.659], ["Ta", "2a", 0, 0, 0], ["O", "6h", 0.5192, 0.0384, 0.25], ["O", "12k", 0.1658, 0.3316, 0.5812]]}}, "notes_on_the_results": {"notes": ["The crystal's relaxation began in space group P6_3/mmc with 30 atoms in the primitive cell, and didn't keep that symmetry.", "Through its 12 O, Ba1 shares faces with 6 Ba, 6 Cr and 2 Ta, and corners with 12 Ba. Through its 12 O, Ba2 shares faces with 7 Ba, 4 Cr and 3 Ta, and corners with 9 Ba and 3 Cr. Through its 6 O, Cr shares faces with 7 Ba and 1 Cr, and corners with 3 Ba and 3 Ta. Through its 6 O, Ta shares faces with 8 Ba, and corners with 6 Cr.", "Occupations of the d shells' natural orbitals, out of 1 for each spin, with U = 1 eV on Cr: Cr, majority 0.98, 0.97, 0.73, 0.36, 0.34 and minority 0.28, 0.27, 0.13 × 2, 0.12.", "The electrons with a U may settle in several states, and this is the lowest that a search found in this cell. The orbitals with a U have less symmetry than the starting structure, and the atoms were free to follow.", "The band gap is direct, at a point near k = (0, 0.51, 0.18). Here k is in the reciprocal axes of the conventional cell.", "Spin–orbit coupling changes the gap by at most a third, and on average narrows the direct gaps by under a third of the least one, so the bands are taken not to be inverted by it.", "In our tests on oxides of tetravalent or pentavalent Cr, so narrow a gap in r²SCAN with a U was typically a quarter of HSE06's. So it may be several times too narrow, though the only one that we could set against measurement was too wide."]}, "run_times": {"relaxation_and_ground_state": ["The learned potential PET-OMat, first guess at the structure, which DFT may not use (30 atoms): 15 s on 4 vCPUs (AMD EPYC).", "r²SCAN+U single point, 17 runs (30 atoms): from 38 s to 2.4 min (both of those: 32 k-points, spin-polarised) on 4 vCPUs (AMD EPYC), summing to 22 min.", "r²SCAN+U single point, 16 runs (spin-polarised): from 28 s (30 atoms, 48 k-points, light settings) to 5.9 min (120 atoms, 24 k-points, light settings) on 16 vCPUs, summing to 23 min.", "r²SCAN+U search for the lowest filling of the orbitals, 3 runs (30 atoms, 9 k-points, spin-polarised, light settings): 48 s to 9.0 min each on 4 vCPUs (AMD EPYC), summing to 18 min.", "r²SCAN+U relaxation, 8 runs (spin-polarised): from 71 s (30 atoms, 50 k-points, 6 steps) to 14 min (30 atoms, 147 k-points, 17 steps) on 16 vCPUs (AMD EPYC), summing to 38 min.", "r²SCAN+U single point with band energies, 3 runs (30 atoms, spin-polarised): from 46 s (30 k-points, bands at 20 k-points) to 3.0 min (147 k-points, bands at 128 k-points) on 16 vCPUs (AMD EPYC), summing to 5.5 min.", "r²SCAN+U+SOC single point with band energies, 2 runs (30 atoms, 30 k-points): 6.2 min (bands at 20 k-points) and 44 min (with a search for the band edges over many further k-points) on 16 vCPUs (AMD EPYC).", "Together these used 34 vCPU-hours."]}}